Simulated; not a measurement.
{"formula": "LiAgThSe3", "space_group": "Cmcm", "property": "effective masses", "method": {"name": "r²SCAN+rVV10 without spin–orbit coupling or phonons, as the bare bands' conductivity masses, averaged over each edge's carriers at 300 K", "program": "The DFT code and BoltzTraP2 26.3.1", "known_error": "We have no test on the bands of thorium, whose masses depend strongly on the functional."}, "notes": ["The layers lie in the ac plane.", "A carrier's mass is the harmonic mean over directions.", "The distance to the next band is the least at one k-point, among the states within 0.1 eV of the edge.", "In reality an actinide's 5f bands are much changed by spin–orbit coupling and by correlation, which are left out, so the figures for any edge that is made of them are only a rough guide.", "Coordinates of k are in the reciprocal axes of the conventional cell.", "The remaining notes are on the crystal's structure and ground state.", "r²SCAN+rVV10 puts Cu's and Ag's filled d levels too high, so such a compound's gap is typically 0.6 to 1.1 eV too narrow, and can close."], "values": {"electron_mass_mₑ": 1.2, "electron_masses_by_direction_mₑ": {"along a": 0.76, "along b": 1.0, "along c": 3.2}, "electron_mass_within_layers_mₑ": 1.2, "electron_density_of_states_mass_mₑ": 1.2, "effective_density_of_conduction_states_at_300_K_per_cm3": 3.3e+19, "conduction_bottom_at": "zone-boundary point k = (0, 1, 0)", "distance_to_the_next_conduction_band_eV": 0.0, "hole_mass_mₑ": 0.76, "hole_masses_by_direction_mₑ": {"along b": 0.34, "along c": 1.8, "along a": 2.3}, "hole_mass_within_layers_mₑ": 2.0, "hole_density_of_states_mass_mₑ": 1.2, "effective_density_of_valence_states_at_300_K_per_cm3": 3.3e+19, "valence_top_at": "Γ", "distance_to_the_next_valence_band_eV": 0.14}, "structure": {"cell": {"a": 4.193, "b": 13.064, "c": 10.99}, "sites": [["Li", "4c", 0, 0.2579, 0.25], ["Ag", "4c", 0, 0.5254, 0.25], ["Th", "4a", 0, 0, 0], ["Se", "4c", 0, 0.9003, 0.25], ["Se", "8f", 0, 0.3553, 0.563]], "relaxed_in": "r²SCAN+rVV10", "starting_structure": "a calculated one from the Open Quantum Materials Database"}, "ground_state": {"method": "r²SCAN+rVV10", "program": "dft", "energy_above_hull_meV_per_atom": 88, "magnetic_order": "none"}, "run_times": {"this_property": ["r²SCAN+rVV10 single point with band energies, 6 runs (12 atoms, 48 k-points): from 8 s (bands at 42 k-points) to 33 s (bands at 249 k-points) on 16 vCPUs (Intel Xeon), summing to 2.1 min.", "BoltzTraP2, band interpolation and Boltzmann transport (12 atoms, 7 bands, 642 irreducible k-points): 16 s on 4 vCPUs (AMD EPYC).", "Together these used 35 vCPU-minutes."]}}